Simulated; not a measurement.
{"formula": "Pt5AlP", "space_group": "P4/mmm", "property": "Seebeck coefficient against doping and temperature", "of": {"carriers": "holes"}, "method": {"name": "Boltzmann equation at a constant relaxation time, on HSE06's bands with spin–orbit coupling, as our own script fitted them to its levels and r²SCAN's", "program": "The DFT code and BoltzTraP2 26.3.1", "known_error": "In our tests on five undoped semimetals at 300 K, it had the wrong sign in two, and missed the measured coefficients by 8 to 79 μV/K, while it gave another, Fe₂VAl, a false gap of about 1 eV. In later tests with the DFT code on ScAs and WSi₂, whose bands overlap by over 1 eV, it had the right signs, and missed their small coefficients by up to 7 μV/K. Our only test on a doped crystal whose bands overlap by over 0.1 eV in r²SCAN was Cu₃SbSe₄, which is really a semiconductor, and there it missed measured coefficients by up to 370 μV/K."}, "notes": ["Each mass is that of one parabolic band with as many holes and the same conductivity or Seebeck coefficient. Those are of the holes alone, and count the undoped crystal's own among them.", "The values without an axis are for grains of all orientations side by side.", "While one sign of carrier conducts, the coefficient depends on how the relaxation time changes with energy, and not on its length. The second set of values has scattering in proportion to the density of states, which in doped crystals missed measurements by more, nearly always falling short, and sometimes had the wrong sign. Among undoped semimetals it had the measured sign in CoSi, NbP, NbAs, TaAs and ScAs, but on r²SCAN's bands not in Fe₂VAl.", "Doping only moves the Fermi level in the static crystal's bands, which is crude at 10²¹ per cm³. Phonon drag and polarons are left out, and whether the crystal can be so doped or so heated isn't calculated."], "caution": "Some of these results are doubtful; see the notes after them.", "values": {"net_doping_per_cm3": [1e+18, 1e+19, 1e+20, 1e+21], "seebeck_coefficient_microvolt_per_K": {"300 K": [0, 0, 1, 6], "600 K": [1, 1, 2, 10], "900 K": [1, 1, 2, 11]}, "seebeck_coefficient_with_scattering_by_density_of_states_microvolt_per_K": {"300 K": [5, 4, 1, -6], "600 K": [6, 5, 2, -11], "900 K": [8, 7, 5, -11]}, "seebeck_coefficient_by_axis_microvolt_per_K": {"a": {"300 K": [0, 0, 1, 11], "600 K": [1, 2, 3, 17], "900 K": [3, 3, 5, 20]}, "c": {"300 K": [1, 1, 1, 0], "600 K": [0, 0, 0, -1], "900 K": [-2, -2, -2, -2]}}, "conductivity_over_relaxation_time_1e18_per_ohm_m_s": {"300 K": [190, 190, 190, 200], "600 K": [190, 190, 190, 210], "900 K": [200, 200, 200, 210]}, "conductivity_over_relaxation_time_by_axis_1e18_per_ohm_m_s": {"a": {"300 K": [160, 160, 160, 180], "600 K": [160, 160, 160, 180], "900 K": [170, 170, 170, 180]}, "c": {"300 K": [260, 260, 260, 260], "600 K": [260, 260, 260, 260], "900 K": [260, 260, 260, 260]}}, "undoped_seebeck_coefficient_microvolt_per_K": {"300 K": 0, "600 K": 1, "900 K": 1}, "undoped_seebeck_coefficient_with_scattering_by_density_of_states_microvolt_per_K": {"300 K": 5, "600 K": 6, "900 K": 8}, "undoped_seebeck_coefficient_by_axis_microvolt_per_K": {"a": {"300 K": 0, "600 K": 1, "900 K": 3}, "c": {"300 K": 1, "600 K": 0, "900 K": -2}}, "undoped_conductivity_over_relaxation_time_1e18_per_ohm_m_s": {"300 K": 190, "600 K": 190, "900 K": 200}, "undoped_conductivity_over_relaxation_time_by_axis_1e18_per_ohm_m_s": {"a": {"300 K": 160, "600 K": 160, "900 K": 170}, "c": {"300 K": 260, "600 K": 260, "900 K": 260}}, "undoped_carriers_of_each_sign_per_cm3": {"300 K": 1.2e+21, "600 K": 1.2e+21, "900 K": 1.3e+21}, "fermi_level_below_the_valence_band_top_eV": {"300 K": [0.75, 0.75, 0.77, 0.92], "600 K": [0.75, 0.75, 0.77, 0.91], "900 K": [0.75, 0.75, 0.77, 0.91]}, "conductivity_mass_in_electron_masses": {"300 K": [0.28, 0.28, 0.28, 0.32], "600 K": [0.28, 0.29, 0.29, 0.33], "900 K": [0.29, 0.29, 0.3, 0.33]}, "seebeck_mass_in_electron_masses": {"300 K": [0.33, 0.33, 0.34, 0.61], "600 K": [0.36, 0.36, 0.37, 0.55], "900 K": [0.4, 0.4, 0.41, 0.52]}, "highest_power_factor_over_relaxation_time_1e10_W_per_m_K2_s": {"300 K": 0.77, "600 K": 1.9, "900 K": 2.5}, "doping_at_that_power_factor_per_cm3": {"300 K": 1e+21, "600 K": 1e+21, "900 K": 1e+21}, "seebeck_coefficient_at_that_power_factor_microvolt_per_K": {"300 K": 6, "600 K": 10, "900 K": 11}, "overlap_of_these_bands_eV": 1.43}, "structure": {"cell": {"a": 3.915, "c": 6.829}, "sites": [["Pt", "1a", 0, 0, 0], ["Pt", "4i", 0, 0.5, 0.2874], ["Al", "1c", 0.5, 0.5, 0], ["P", "1b", 0, 0, 0.5]], "relaxed_in": "r²SCAN", "starting_structure": "a calculated one from the Materials Project"}, "ground_state": {"method": "r²SCAN", "program": "dft", "energy_above_hull_meV_per_atom": 0, "magnetic_order": "none"}, "notes_on_the_results": {"notes": ["The bands are r²SCAN's, corrected by a fit to HSE06's own levels at 54 k-points. Near the edges the fit misses a point that is left out of it by about 16 meV, on average.", "The bands have an overlap of 1.43 eV, against an overlap of 1.17 eV in r²SCAN with spin–orbit coupling. A narrow gap or an overlap can change much with the method, and these results with it.", "Within 0.3 eV of their top, the valence bands have maxima at a point near k = (0.03, 0.03, 0.35) (2 valleys). Here k is in the reciprocal axes of the conventional cell. Valleys with a barrier of under 15 meV between them count as one.", "BoltzTraP2 interpolated the bands from 801 k-points that symmetry leaves distinct, and misses further points in and around the overlap by about 4 meV.", "If the real crystal has a gap, even HSE06 may leave it too narrow or closed, since the structure was relaxed without one, which can move the bonds that set it.", "The undoped crystal's own electrons and holes change the coefficient by 10 μV/K or more up to 10²⁰ per cm³ at 300 K, up to 10²¹ at 600 K and up to 10²¹ at 900 K, and the second set's often at heavier doping and lower temperature too. Those values hang on the overlap, and on giving electrons and holes the same relaxation time.", "The undoped values hang on the overlap, and the coefficient above all on the assumption that electrons and holes have the same relaxation time.", "The highest power factor is sought among the dopings of 10¹⁷ to 10²¹ per cm³ that give the coefficient the carriers' own sign, and leave the Fermi level within 0.5 eV of the overlap. At 300, 600 and 900 K it is still rising at one of those limits. At 300, 600 and 900 K its coefficient is under 100 μV/K in size, so the carriers' own conduction of heat would leave a poor thermoelectric."]}, "run_times": {"this_property": ["r²SCAN+SOC single point with band energies, 11 runs (7 atoms, 486 k-points): from 9 s (bands at 12 k-points) to 21 s (bands at 131 k-points) on 16 vCPUs (AMD EPYC), summing to 3.0 min.", "Gaussian-process model of a hybrid's correction to the bands, 4 runs: 1 to 2 s each on 4 vCPUs (Intel Xeon), summing to 5 s.", "HSE06+SOC single point with band energies, 3 runs (7 atoms, 75 k-points, light settings): from 3.9 min (bands at 12 k-points) to 6.3 min (bands at 18 k-points) on 16 vCPUs (AMD EPYC), summing to 14 min.", "BoltzTraP2, band interpolation and Boltzmann transport (7 atoms, 11 bands, 801 irreducible k-points): 36 s on 4 vCPUs (AMD EPYC).", "BoltzTraP2, band interpolation and search for valleys (7 atoms, 11 bands, 801 irreducible k-points): 32 s on 4 vCPUs (AMD EPYC).", "Together these used 4.7 vCPU-hours."]}}